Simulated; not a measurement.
{"formula": "Sc6MgHf", "space_group": "P4/mmm", "property": "relaxed structure and formation energy", "method": {"name": "r²SCAN", "program": "dft", "known_error": "On alloys and other crystals with few anions or none in our tests, it missed measured formation enthalpies by 0.05 eV per atom and volumes by 1.5% on average. Its competing phases and elements may have used any of our builds. Put on one zero, their energies agreed within 0.13 meV per atom in nine of ten, but about one magnetic run in fifty ended in another state."}, "notes": ["A learned potential took the relaxation's first steps, and DFT finished it. No distortion of lower symmetry was looked for, except any that an order of spins or orbitals brings, so the crystal may be unstable against one.", "The values with spin–orbit coupling rest on a further run, with no atom moved and the spins started along c. All the others leave it out.", "The hull is built from a list of measured and predicted phases of these elements, in the same method. Most of those were relaxed by a learned potential and then loosely by DFT, which in a few left the potential's cell as it was.", "In our tests the cohesive energies of 22 transition metals missed by 0.4 eV per atom on average, and a compound carries its elements' errors in proportion.", "The states at the Fermi level are averaged over about 0.1 eV.", "A label such as Sc1 counts that element's sites, in the structure's order.", "The formation energy is relative to hcp Sc (ferromagnetic in r²SCAN, unlike the real metal; the moments lower that metal by about 40 meV per Sc atom), hcp Mg and hcp Hf.", "Our list of phases has no other structure of this formula, so none was compared."], "caution": "Some of these results are doubtful; see the notes after them.", "values": {"formation_energy_eV_per_atom": 0.064, "energy_above_hull_meV_per_atom": 75, "cohesive_energy_eV_per_atom": 3.97, "band_gap_eV": 0.0, "states_at_fermi_level_per_eV_per_atom": 1.01, "unenhanced_sommerfeld_coefficient_mJ_per_K2_per_mol_of_atoms": 2.39, "density_g_per_cm3": 4.05, "volume_Å3_per_atom": 24.24, "magnetic_order": "ferromagnetic", "kind_of_order_is_decided_in_this_method": false, "net_moment_μB_per_formula_unit": 1.45, "formation_energy_with_spin_orbit_eV_per_atom": 0.062, "band_gap_with_spin_orbit_eV": 0.0, "states_at_fermi_level_with_spin_orbit_per_eV_per_atom": 1.02, "dimensions_of_bonding": 3, "is_polar": false, "nearest_neighbours_Å": {"Sc–Hf": 3.19, "Sc–Sc": 3.19, "Sc–Mg": 3.26}, "neighbours": {"Sc1": "4 Mg at 3.26 Å and 8 Sc at 3.29 Å [cuboctahedron]", "Sc2": "8 Sc at 3.19 Å and 4 Hf at 3.26 Å [cuboctahedron]", "Sc3": "8 Sc (2 at 3.19, 4 at 3.26 and 2 at 3.29 Å), 2 Hf at 3.19 Å and 2 Mg at 3.29 Å [cuboctahedron]", "Mg": "12 Sc (4 at 3.26 and 8 at 3.29 Å) [cuboctahedron]", "Hf": "12 Sc (8 at 3.19 and 4 at 3.26 Å) [cuboctahedron]"}, "lowest_mixture_of_other_formulas": [{"formula": "Sc", "share_of_atoms": 0.558}, {"formula": "Sc4Mg3", "space_group": "I4/mmm", "share_of_atoms": 0.292, "formation_energy_eV_per_atom": -0.036, "structure_is_from": "Alexandria"}, {"formula": "ScHf5", "space_group": "P-62m", "share_of_atoms": 0.15, "formation_energy_eV_per_atom": -0.006, "structure_is_from": "the Materials Project"}], "energy_above_that_mixture_meV_per_atom": 75}, "structure": {"cell": {"a": 4.613, "c": 9.113}, "sites": [["Sc", "1a", 0, 0, 0], ["Sc", "1b", 0, 0, 0.5], ["Sc", "4i", 0, 0.5, 0.258], ["Mg", "1c", 0.5, 0.5, 0], ["Hf", "1d", 0.5, 0.5, 0.5]], "relaxed_in": "r²SCAN", "before_relaxation": {"source": "a calculated one from the Alexandria database", "space_group": "P4/mmm", "cell": {"a": 4.572, "c": 9.139}, "sites": [["Sc", "1a", 0, 0, 0], ["Sc", "1b", 0, 0, 0.5], ["Sc", "4i", 0, 0.5, 0.2586], ["Mg", "1c", 0.5, 0.5, 0], ["Hf", "1d", 0.5, 0.5, 0.5]]}}, "notes_on_the_results": {"notes": ["The magnetic order is undecided, since no other order was obtained on this structure. DFT often gives a metal weak moments that the real one lacks, so this one's may not be real.", "A distortion to a lower symmetry shifts atoms by up to 0.03 Å, which is averaged out in the structure that is given."]}, "run_times": {"relaxation_and_ground_state": ["The learned potential PET-MAD, first guess at the structure, which DFT may not use (8 atoms): 9 s on 4 vCPUs (AMD EPYC).", "r²SCAN single point, 8 runs: from 10 s (8 atoms, 216 k-points, light settings) to 98 s (16 atoms, 108 k-points, spin-polarised, light settings) on 4 vCPUs (AMD EPYC), summing to 5.0 min.", "r²SCAN single point, 6 runs (spin-polarised): from 33 s (16 atoms, 147 k-points, light settings) to 95 s (32 atoms, 72 k-points, light settings) on 16 vCPUs (AMD EPYC), summing to 4.8 min.", "r²SCAN relaxation, 4 runs (spin-polarised): from 18 s (8 atoms, 192 k-points, 5 steps) to 61 s (16 atoms, 98 k-points, 5 steps) on 16 vCPUs (AMD EPYC), summing to 2.5 min.", "r²SCAN single point (16 atoms, 144 k-points, spin-polarised, light settings): 37 s on 16 vCPUs (AMD EPYC).", "r²SCAN single point with band energies (16 atoms, 256 k-points, bands at 85 k-points, spin-polarised): 42 s on 16 vCPUs (AMD EPYC).", "r²SCAN single point with density of states (16 atoms, 50 k-points, 400-point k-mesh for the density of states, spin-polarised): 28 s on 16 vCPUs (AMD EPYC).", "r²SCAN+SOC single point with density of states (16 atoms, 50 k-points, 400-point k-mesh for the density of states): 1.8 min on 16 vCPUs (AMD EPYC).", "Together these used 3.2 vCPU-hours."]}}